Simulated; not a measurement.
{"formula": "CoGa2Al6", "space_group": "P-62m", "property": "electron–phonon coupling and superconductivity", "method": {"name": "Harmonic phonons and their coupling to the electrons by linear response in r²SCAN, without spin–orbit coupling, and then the isotropic Eliashberg equations, with an assumed μ* of 0.13, the conventional value (arXiv:cond-mat/9604124), which we take at the phonons' root mean square energy", "program": "dft", "known_error": "In our tests on 39 superconductors it gave 0.3 to 5.5 times the measured transition temperature, and typically 1.3 times, on 20 its λ was typically 1.5 times the value inferred from experiment, and a few metals that hardly superconduct, or don't, got transitions of up to 12 K."}, "notes": ["The mesh of phonons stands for a supercell 14 Å wide. The electrons' smearing of 0.4 eV, with which the phonons were calculated, can hide a weak charge-density wave. For the sums over the Fermi surface, the phonons and their coupling were interpolated onto a much denser mesh.", "Our own script gets the gap at 0 K, which is Δ and not 2Δ, from the isotropic transition by Mitrović's fit, the coherence length from that gap, and the penetration depth from λ and the plasma energy, as means over directions for a crystal without defects.", "The remaining notes are on the crystal's structure and ground state.", "r²SCAN puts the magnetic metals Cr, Fe and Co too low in energy beside many of their compounds, so one that has been made can seem unstable, most of all where that element is among its competing phases."], "caution": "Some of these results are doubtful; see the notes after them.", "structure": {"cell": {"a": 6.789, "c": 3.526}, "sites": [["Co", "1a", 0, 0, 0], ["Ga", "2d", "1/3", "2/3", 0.5], ["Al", "3f", 0.3628, 0, 0], ["Al", "3g", 0.755, 0, 0.5]], "relaxed_in": "r²SCAN", "starting_structure": "a calculated one from the Alexandria database"}, "values": {"electron_phonon_coupling_lambda": 0.76, "lambda_by_the_element_that_moves": {"Co": 0.16, "Ga": 0.23, "Al": 0.37}, "three_lowest_branches_share_of_lambda_percent": 65, "most_strongly_coupled_share_of_the_zone_that_gives_half_of_lambda_percent": 38, "superconducting_temperature_K": 3.3, "superconducting_temperature_at_other_mu_star_K": {"0.10": 4.3, "0.16": 2.4}, "superconducting_temperature_anisotropic_K": 4.7, "superconducting_temperature_by_mcmillans_formula_K": 3.8, "superconducting_temperature_by_allen_and_dynes_formula_K": 4.0, "superconducting_gap_meV": 0.52, "gap_spread_percent": 120, "london_penetration_depth_nm": 41, "coherence_length_nm": 230, "sommerfeld_coefficient_with_phonon_enhancement_mJ_per_K2_per_mol_of_formula_units": 9.8, "states_of_both_spins_at_fermi_level_per_eV_per_atom": 0.26, "plasma_energy_eV": 6.5, "root_mean_square_fermi_speed_1e6_m_per_s": 0.98, "coupling_weighted_logarithmic_mean_phonon_energy_meV": 9.8, "coupling_weighted_root_mean_square_phonon_energy_meV": 17, "lambda_times_mean_square_phonon_energy_meV2": 210, "phonon_energy_below_which_half_of_lambda_lies_meV": 7.3, "highest_phonon_energy_meV": 43}, "ground_state": {"method": "r²SCAN", "program": "dft", "energy_above_hull_meV_per_atom": 54, "magnetic_order": "none"}, "notes_on_the_results": {"notes": ["The anisotropic transition temperature is from equations that let the gap vary over the Fermi surface, and follow the density of states away from the Fermi level. At a quarter of that temperature, the middle 90% of the states at the Fermi level have gaps of 0.25 to 0.95 meV, a spread of 123% of their mean.", "With an eighth of the points on the mesh for the Fermi surface, λ comes out 3% lower, and the transition 0.2 K lower. The full mesh's density of states is within 3% of the converged one. The phonons' own mesh wasn't refined."]}, "run_times": {"this_property": ["r²SCAN single point, 2 runs (9 atoms): 9 s (112 k-points) and 14 s (896 k-points) on 4 vCPUs (Intel Xeon).", "r²SCAN relaxation (9 atoms, 396 k-points, 3 steps): 19 s on 4 vCPUs (Intel Xeon).", "r²SCAN DFPT electron–phonon coupling with its ground state, Boltzmann resistivity and Eliashberg equations (9 atoms, 128 k-points, 16-point q-mesh, 3,456-point fine k- and q-mesh): 6.1 min on 16 vCPUs (AMD EPYC).", "Together these used 1.7 vCPU-hours."]}}